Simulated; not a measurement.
{"formula": "CaLaP", "space_group": "I4/mmm", "property": "relaxed structure and formation energy", "method": {"name": "r²SCAN+rVV10", "program": "dft"}, "notes": ["A learned potential took the relaxation's first steps, and DFT finished it. No distortion of lower symmetry was looked for, except any that an order of spins or orbitals brings, so the crystal may be unstable against one.", "The hull is built from a list of measured and predicted phases of these elements, in the same method. Most of those were relaxed by a learned potential and then loosely by DFT, which in a few left the potential's cell as it was.", "The states at the Fermi level are averaged over about 0.1 eV.", "Our list of phases has no other structure of this formula, so none was compared."], "caution": "Some of these results are doubtful; see the notes after them.", "values": {"formation_energy_eV_per_atom": -1.112, "energy_above_hull_meV_per_atom": 100, "cohesive_energy_eV_per_atom": 4.44, "band_gap_eV": 0.0, "states_at_fermi_level_per_eV_per_atom": 0.71, "unenhanced_sommerfeld_coefficient_mJ_per_K2_per_mol_of_atoms": 1.67, "density_g_per_cm3": 4.44, "volume_Å3_per_atom": 26.16, "magnetic_order": "antiferromagnetic", "kind_of_order_is_decided_in_this_method": true, "net_moment_μB_per_formula_unit": 0.0, "dimensions_of_bonding": 3, "is_polar": false, "nearest_neighbours_Å": {"Ca–P": 3.04, "La–P": 3.1}, "neighbours": {"Ca": "4 P at 3.04 Å, 4 Ca at 3.10 Å and 4 La at 3.67 Å", "La": "5 P (1 at 3.10 and 4 at 3.22 Å), 4 Ca at 3.67 Å and 4 La at 3.84 Å", "P": "4 Ca at 3.04 Å and 5 La (1 at 3.10 and 4 at 3.22 Å)"}, "lowest_mixture_of_other_formulas": [{"formula": "LaP", "space_group": "Fm-3m", "share_of_atoms": 0.667, "formation_energy_eV_per_atom": -1.819, "structure_is_from": "the Materials Project"}, {"formula": "Ca", "share_of_atoms": 0.333}], "energy_above_that_mixture_meV_per_atom": 100}, "structure": {"cell": {"a": 4.39, "c": 16.294}, "sites": [["Ca", "4c", 0, 0.5, 0], ["La", "4e", 0, 0, 0.1808], ["P", "4e", 0, 0, 0.3709]], "relaxed_in": "r²SCAN+rVV10", "before_relaxation": {"source": "a guess, made by putting other elements into a structure that a learned potential had relaxed, and scaling its cell", "space_group": "I4/mmm", "cell": {"a": 4.388, "c": 16.224}, "sites": [["Ca", "4c", 0, 0.5, 0], ["La", "4e", 0, 0, 0.177], ["P", "4e", 0, 0, 0.3663]]}}, "notes_on_the_results": {"notes": ["Through its 4 P, Ca shares edges with 6 Ca and 4 La, and corners with 12 La. Through its 5 P, La shares edges with 4 Ca and 8 La, and corners with 12 Ca and 4 La (La–P–La 150°).", "The formation energy is relative to fcc Ca, double hcp La and black P (measured enthalpies usually start from red P or else from white P, which lies higher).", "Only some starts reach its moments, and DFT often gives such a metal moments that the real one lacks, so this one's may not be real."], "on_the_method": {"known_error": "On compounds with a large volume per atom in our tests, it missed measured formation enthalpies by 0.06 eV per atom and volumes by 1.7% on average. Its competing phases and elements may have used any of our builds. Put on one zero, their energies agreed within 0.13 meV per atom in nine of ten, but about one magnetic run in fifty ended in another state."}}, "run_times": {"relaxation_and_ground_state": ["The learned potential PET-MAD, first guess at the structure, which DFT may not use (6 atoms): 9 s on 4 vCPUs (AMD EPYC).", "r²SCAN+rVV10 single point, 8 runs (6 atoms): from 6 s (64 k-points, spin-polarised) to 18 s (243 k-points, spin-polarised, light settings) on 4 vCPUs (AMD EPYC), summing to 86 s.", "r²SCAN+rVV10 single point, 5 runs (12 atoms, spin-polarised): from 8 s (128 k-points, light settings) to 33 s (363 k-points) on 16 vCPUs (AMD EPYC), summing to 76 s.", "r²SCAN+rVV10 relaxation, 3 runs (spin-polarised, 6 steps): from 9 s (6 atoms, 243 k-points) to 25 s (12 atoms, 144 k-points) on 16 vCPUs (AMD EPYC), summing to 46 s.", "r²SCAN+rVV10 single point with band energies (12 atoms, 363 k-points, bands at 100 k-points, spin-polarised): 23 s on 16 vCPUs (AMD EPYC).", "Together these used 45 vCPU-minutes."]}}